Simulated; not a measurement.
{"formula": "MoRh2Pt", "space_group": "Ama2", "property": "Bader charges", "method": {"name": "r²SCAN, with Bader's analysis of the density", "program": "our DFT code", "known_error": "In our tests on over 100 crystals, our DFT code's and VASP's mean charges of an element differed by 0.01 e in the median, and by about 0.3 e at most, in perchlorates, where our DFT code's match a calculation with all the electrons."}, "notes": ["A Bader charge is not an oxidation state: in a salt it's usually smaller, and in an alloy it also counts how the atoms share the space.", "Our own script averages the atoms' charges, and gives any maximum of the density on a bond between two like atoms of a non-metal or metalloid to those atoms.", "Electrons between the atoms, as in an electride, count as an atom's unless the density has a maximum there.", "The values leave out spin–orbit coupling."], "structure": {"cell": {"a": 4.397, "b": 9.556, "c": 5.487}, "sites": [["Mo", "4b", 0.25, 0.1684, 0], ["Rh", "4b", 0.25, 0.1681, 0.4922], ["Rh", "4b", 0.25, 0.4182, 0.7469], ["Pt", "4b", 0.25, 0.4145, 0.2496]], "relaxed_in": "r²SCAN", "starting_structure": "a calculated one from the Open Quantum Materials Database"}, "values": {"mean_charges_e": {"Mo": 1.12, "Rh": -0.25, "Pt": -0.61}, "mean_basin_volumes_Å3": {"Mo": 12.4, "Rh": 14.4, "Pt": 16.4}}, "ground_state": {"method": "r²SCAN", "program": "our DFT code", "energy_above_hull_meV_per_atom": 26, "magnetic_order": "none"}, "run_times": {"this_property": ["Our DFT code, r²SCAN single point with Bader charges (8 atoms, 768 k-points): 47 s on 4 vCPUs (AMD EPYC)."]}}